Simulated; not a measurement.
{"formula": "MnCo4Al5", "space_group": "P4/mmm", "property": "phonon spectrum", "method": {"name": "harmonic phonons by finite displacements in r²SCAN", "program": "The DFT code for the forces and phonopy 4.13 for the interpolation, with our own scripts for the force constants and sums", "known_error": "In our tests on crystals that r²SCAN makes magnetic metals, the highest optical frequency at Γ, without any longitudinal shift, was typically 4% from the measured one and at worst 19% (12 crystals), but it gave a stable ferromagnet (hcp Co) a large imaginary mode in two programs."}, "notes": ["The force constants are from frozen waves at 12 distinct wavevectors, on a superlattice that is at least 11 Å across.", "The k-mesh stands for a supercell 43 Å across, and not the 48 or more that we aim at in a metal, to keep within our limits on one calculation's memory and time.", "The electrons are smeared by 0.15 eV, which weakens any anomaly that comes from the Fermi surface.", "The sums over the modes are given whether or not the crystal survives to each temperature, and leave out anharmonicity, thermal expansion, the electrons' part and the spins' part.", "The k-points can move a metal's low modes far: in our tests a denser mesh raised one by half in one metal, and made a large imaginary one real in another.", "An instability that the Fermi surface causes between the calculated wavevectors could be missed, as could a weak one to a uniform strain.", "The Debye temperature is that of a Debye spectrum with the same mean frequency, and can lie far from the usual one, which rests on the sound waves.", "The dispersion's lines are in the reciprocal axes of the conventional cell, and run from Γ up to the wave that doubles the primitive cell. A point with * is interpolated, which is least sure for the lowest branches, and can make a real mode imaginary.", "The remaining notes are on the crystal's structure and ground state.", "r²SCAN puts the magnetic metals Cr, Fe and Co too low in energy beside many of their compounds, so one that has been made can seem unstable, most of all where that element is among its competing phases.", "r²SCAN can give a metal moments that are too large, or that the real one lacks, and can choose the wrong order."], "structure": {"cell": {"a": 2.855, "c": 14.416}, "sites": [["Mn", "1a", 0, 0, 0], ["Co", "2g", 0, 0, 0.2081], ["Co", "2g", 0, 0, 0.403], ["Al", "1d", 0.5, 0.5, 0.5], ["Al", "2h", 0.5, 0.5, 0.1136], ["Al", "2h", 0.5, 0.5, 0.306]], "relaxed_in": "r²SCAN", "starting_structure": "a calculated one from the Alexandria database"}, "values": {"has_imaginary_modes": false, "highest_frequency_cm-1": 415, "optical_frequencies_at_gamma_cm-1": [110, 110, 114, 114, 142, 162, 197, 197, 199, 199, 240, 249, 304, 304, 304, 304, 328, 328, 332, 332, 341, 341, 342, 343, 375, 397, 415], "frequencies_at_zone_boundary_cm-1": {"Z": [56, 56, 59, 59, 68, 88, 157, 157, 164, 164, 206, 213, 214, 214, 256, 296, 296, 315, 315, 321, 321, 336, 336, 337, 339, 339, 352, 368, 404, 410], "X": [154, 182, 182, 199, 207, 208, 214, 219, 223, 226, 228, 230, 240, 244, 253, 287, 292, 293, 297, 298, 300, 333, 352, 357, 381, 384, 390, 395, 398, 409], "R": [154, 180, 183, 199, 208, 209, 213, 218, 218, 229, 229, 237, 240, 243, 246, 287, 291, 295, 296, 300, 309, 319, 358, 360, 381, 381, 390, 394, 399, 409], "M": [182, 182, 201, 201, 208, 208, 232, 232, 232, 234, 244, 244, 245, 254, 259, 293, 307, 334, 362, 366, 366, 366, 366, 380, 380, 382, 385, 385, 392, 392], "A": [183, 183, 194, 194, 218, 218, 225, 225, 232, 234, 244, 246, 246, 254, 259, 293, 307, 334, 363, 363, 363, 371, 371, 377, 377, 381, 387, 387, 392, 392]}, "dispersion_cm-1": {"(ζ, 0, 0)": {"ζ = 0": [0, 0, 0, 110, 110, 114, 114, 142, 162, 197, 197, 199, 199, 240, 249, 304, 304, 304, 304, 328, 328, 332, 332, 341, 341, 342, 343, 375, 397, 415], "ζ = 1/4": [119, 135, 137, 141, 165, 169, 174, 176, 177, 216, 217, 219, 224, 225, 229, 297, 300, 314, 319, 321, 325, 326, 351, 354, 359, 360, 368, 379, 389, 403], "ζ = 1/2": [154, 182, 182, 199, 207, 208, 214, 219, 223, 226, 228, 230, 240, 244, 253, 287, 292, 293, 297, 298, 300, 333, 352, 357, 381, 384, 390, 395, 398, 409]}, "(ζ, ζ, 0)": {"ζ = 0": [0, 0, 0, 110, 110, 114, 114, 142, 162, 197, 197, 199, 199, 240, 249, 304, 304, 304, 304, 328, 328, 332, 332, 341, 341, 342, 343, 375, 397, 415], "ζ = 1/4": [137, 161, 165, 169, 177, 190, 198, 199, 214, 215, 216, 232, 234, 240, 247, 314, 318, 335, 336, 339, 349, 350, 351, 352, 355, 356, 358, 367, 378, 394], "ζ = 1/2": [182, 182, 201, 201, 208, 208, 232, 232, 232, 234, 244, 244, 245, 254, 259, 293, 307, 334, 362, 366, 366, 366, 366, 380, 380, 382, 385, 385, 392, 392]}, "(0, 0, ζ)": {"ζ = 0": [0, 0, 0, 110, 110, 114, 114, 142, 162, 197, 197, 199, 199, 240, 249, 304, 304, 304, 304, 328, 328, 332, 332, 341, 341, 342, 343, 375, 397, 415], "ζ = 1/4*": [29, 29, 38, 85, 85, 116, 137, 137, 181, 181, 184, 210, 210, 230, 254, 299, 299, 311, 311, 325, 325, 334, 334, 338, 340, 340, 349, 372, 400, 413], "ζ = 1/2": [56, 56, 59, 59, 68, 88, 157, 157, 164, 164, 206, 213, 214, 214, 256, 296, 296, 315, 315, 321, 321, 336, 336, 337, 339, 339, 352, 368, 404, 410]}}, "density_of_states": {"bin_width_cm-1": 25, "percent_of_modes": [0, 0, 0, 1, 1, 3, 5, 10, 15, 14, 0, 2, 11, 11, 13, 11, 1]}, "mean_frequency_cm-1": 274, "mean_frequency_by_element_cm-1": {"Mn": 214, "Co": 226, "Al": 326}, "debye_temperature_of_the_mean_frequency_K": 526, "widest_gap_cm-1": 28, "branch_groups": [{"branches": 15, "range_cm-1": [0, 259], "kinetic_energy_percent": {"Co": 68, "Mn": 18, "Al": 14}}, {"branches": 15, "range_cm-1": [287, 415], "kinetic_energy_percent": {"Al": 86, "Co": 12}}], "zero_point_energy_meV_per_atom": 51.0, "vibrational_free_energy_meV_per_atom": {"50 K": 51, "100 K": 50, "200 K": 41, "298 K": 24, "600 K": -70, "1000 K": -252}, "vibrational_entropy_J_per_K_mol_atoms": {"50 K": 0.5, "100 K": 3.8, "200 K": 13.2, "298 K": 21.1, "600 K": 37.2, "1000 K": 49.6}, "isochoric_heat_capacity_J_per_K_mol_atoms": {"50 K": 1.7, "100 K": 8.7, "200 K": 18.1, "298 K": 21.4, "600 K": 24.0, "1000 K": 24.6}, "isochoric_specific_heat_at_298_K_J_per_g_K": 0.503, "mean_on_site_force_constant_N_per_m": {"Mn": 159, "Co": 191, "Al": 176}, "rms_displacement_along_one_axis_at_298_K_Å": {"Mn": 0.063, "Co": 0.059, "Al": 0.063}, "rms_displacement_along_one_axis_at_0_K_Å": {"Mn": 0.04, "Co": 0.037, "Al": 0.046}, "rms_displacement_by_axis_at_298_K_Å": {"Mn": {"c": 0.058, "perpendicular to c": 0.066}, "Co": {"c": 0.06, "perpendicular to c": 0.059}, "Al": {"c": 0.063, "perpendicular to c": 0.063}}}, "ground_state": {"method": "r²SCAN", "program": "dft", "energy_above_hull_meV_per_atom": 10, "magnetic_order": "antiferromagnetic"}, "notes_on_the_results": {"notes": ["The zone's boundary is listed only where a wave doubles the cell. The softest mode there has 69% of its kinetic energy on Co and 31% on Al, and moves the atoms mostly perpendicular to c.", "The forces are those of its calculated antiferromagnetic order at 0 K."]}, "run_times": {"this_property": ["r²SCAN single point, 64 runs (spin-polarised): from 18 s (20 atoms, 256 k-points) to 10 min (80 atoms, 64 k-points) on 16 vCPUs, summing to 3.2 h.", "phonopy, phonon spectrum and thermal properties from given force constants (10 atoms): 2 s on 4 vCPUs (AMD EPYC).", "phonopy, phonon density of states from given force constants (10 atoms): 2 s on 4 vCPUs (AMD EPYC).", "phonopy, phonon dispersion from given force constants (10 atoms): 2 s on 4 vCPUs (AMD EPYC).", "Together these used 51 vCPU-hours."]}}